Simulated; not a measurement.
{"material": "ScPd₂Ga on 3C-SiC(110)", "family": "contacts to silicon carbide", "design": {"semiconductor": "3C-SiC", "face": "(110)", "contact": "ScPd2Ga"}, "name": "ScPd₂Ga on 3C-SiC(110)", "semiconductor": "3C-SiC", "semiconductor_face": "(110)", "contact": "ScPd2Ga", "contact_structure": "relaxed from COD 1523491", "contact_space_group": "Fm-3m", "spin": "none, so any magnetic order is left out", "terminating_element": null, "segregated_element": null, "method": "Periodic cells of alternating semiconductor and contact, each with two interfaces and its own orientation of the contact, which takes the strain. The learned potential PET-MAD chose each cell's endings and arrangement. Our DFT code then relaxed all but the semiconductor's middle in r²SCAN (PAW, 480 eV). A barrier joins r²SCAN's Fermi level to the bulk's HSE06 band edges through the electrostatic potential in that middle, with spin–orbit coupling in the valence edge. It and the interface energy are means of the cell's two interfaces. The interface energy is against the bulk semiconductor and the strained contact, whose strain energy is the learned potential's, at the chemical potentials given, which are in the middle of any range that is left free, and against the pure element for any added atoms. That with no reservoir has each cell at the potentials that favour it least, of those that the two crystals allow. A relaxation has settled once its forces are under 0.12 eV/Å and the next step promises under 0.03 eV, or once they are under 0.35 eV/Å and two steps have gained under 0.03 eV.", "check_against_measurements": {"summary": "This method failed its comparison with measurements on such contacts. Against 8 published barriers of cleanly laid or reacted contacts on bare 6H-SiC, it was 0.39 eV off (root mean square), and 0.18 eV too high on average. Seven more, on oxygen-covered 3C-SiC, were 0.71 eV too low. Over all 15, the difference between two contacts was 0.51 eV off, which is worse than the 0.41 eV of predicting none, and had the right sign in only 12 of 23 pairs that differ by 0.2 eV or more. Most compounds, and interface energies, are unchecked. The calculated gaps are 0.11 to 0.14 eV under the measured ones in Hara's thesis (Kyoto University). So these values are this method's, and aren't known to be a real contact's.", "properties": {}}, "notes": ["every interface is clean and at 0 K; the search lets the outer 3 to 4 Å of each crystal mix, which for a reactive metal can take up most or all of the contact, as that may be only 11 Å thick", "the search is short and can miss the lowest arrangement, and the barriers have no image lowering or band bending", "the k-mesh is shifted to leave out the zone's centre, so states at a band's very edge aren't sampled; a negative barrier means that the Fermi level lies in the band, and its size is rough", "VASP supplied the band edges' small steps from the k-mesh to the true extrema, and the spin–orbit shift"], "electron_barrier_eV": 0.94, "hole_barrier_eV": 1.28, "hse06_band_gap_eV": 2.22, "interface_energy_J_per_m2": 1.82, "interface_energy_with_no_reservoir_J_per_m2": 2.04, "values_are": "means over the cells", "cells_without_a_result": 0, "barrier_standard_error_eV": 0.19, "barrier_standard_error_is": "from the 0.27 eV by which such a contact's cells usually scatter", "chemical_potentials_against_the_elements_eV": {"Si": -0.36, "C": -0.36, "Sc": -1.2, "Pd": -0.6, "Ga": -1.2}, "cells": [{"contact_face": "(110)", "contact_strains_percent": [-2.8, -2.8], "area_angstrom2": 53.6, "formula": "C48Ga12Pd24Sc12Si48", "electron_barrier_eV": 1.12, "hole_barrier_eV": 1.1, "interface_energy_J_per_m2": 1.72, "k_mesh": [4, 4, 1], "largest_force_eV_per_angstrom": 0.079, "relaxation_settled": true, "thickest_mixed_layer_angstrom": 0.0, "contact_atoms": 48, "contact_atoms_over_3.6_angstrom_from_the_semiconductors": 32, "structure_from_the_learned_potential": {"lattice_angstrom": [[6.157, 4.354, 0.0], [-6.157, 4.354, 0.0], [4.614, 0.008, 32.943]], "species": ["Ga", "Ga", "Sc", "Sc", "Pd", "Pd", "Pd", "Pd", "Pd", "Pd", "Pd", "Pd", "Ga", "Ga", "Sc", "Sc", "Si", "Si", "Si", "Si", "C", "C", "C", "C", "Si", "Si", "C", "C", "C", "C", "Si", "Si", "Si", "C", "Si", "C", "Si", "C", "Si", "C", "Si", "C", "Si", "C", "Si", "C", "Si", "C", "Si", "C", "Si", "C", "Si", "C", "Si", "C", "Si", "C", "Si", "C", "Si", "C", "Si", "C", "Si", "C", "Si", "C", "Si", "C", "Si", "C", "Si", "C", "Si", "C", "Si", "C", "Si", "C", "Si", "C", "Si", "C", "Si", "C", "Si", "C", "Si", "C", "Si", "C", "Si", "C", "Si", "C", "Si", "Si", "C", "C", "C", "C", "Si", "Si", "C", "C", "C", "C", "Si", "Si", "Si", "Si", "Sc", "Sc", "Ga", "Ga", "Pd", "Pd", "Pd", "Pd", "Pd", "Pd", "Pd", "Pd", "Sc", "Sc", "Ga", "Ga", "Pd", "Pd", "Sc", "Sc", "Pd", "Pd", "Ga", "Ga", "Pd", "Pd", "Sc", "Sc", "Pd", "Pd", "Ga", "Ga"], "cartesian_positions_angstrom": [[-3.077, 5.984, -13.082], [3.08, 5.984, -13.082], [0.002, 1.628, -13.147], [0.002, 5.98, -13.147], [-1.566, 3.793, -12.832], [4.592, 3.793, -12.832], [-4.588, 3.794, -12.83], [1.57, 3.794, -12.83], [-1.512, 1.605, -10.887], [-1.512, 5.959, -10.887], [1.514, 1.604, -10.885], [1.514, 5.958, -10.885], [0.0, 8.275, -10.401], [0.0, 3.921, -10.401], [-3.077, 3.842, -10.419], [3.08, 3.842, -10.419], [-1.548, 6.56, -8.46], [-1.548, 2.206, -8.46], [1.549, 6.56, -8.457], [1.549, 2.206, -8.457], [0.001, 7.595, -8.433], [0.0, 3.241, -8.433], [-3.079, 3.251, -8.369], [3.078, 3.251, -8.369], [0.0, -0.001, -6.949], [0.0, 4.352, -6.949], [-1.537, 5.428, -6.939], [1.537, 5.428, -6.938], [-1.537, 1.074, -6.939], [-4.62, 5.428, -6.939], [-3.078, 4.352, -6.923], [3.079, 4.352, -6.924], [1.538, 6.533, -5.395], [0.0, 3.267, -5.392], [-1.539, 6.532, -5.396], [-3.079, 3.267, -5.372], [-1.538, 2.179, -5.395], [3.078, 3.267, -5.373], [1.538, 2.179, -5.395], [-0.001, 7.621, -5.392], [-3.079, 4.354, -3.848], [1.539, 5.442, -3.848], [0.0, 0.0, -3.848], [-1.539, 5.442, -3.848], [0.0, 4.354, -3.848], [-1.539, 1.088, -3.848], [3.079, 4.354, -3.848], [1.539, 1.088, -3.848], [-1.539, 6.531, -2.309], [-3.079, 3.265, -2.309], [1.539, 2.177, -2.309], [0.0, 7.619, -2.309], [1.539, 6.531, -2.309], [0.0, 3.265, -2.309], [-1.539, 2.177, -2.309], [3.079, 3.265, -2.309], [-6.157, 4.354, -0.77], [-1.539, 5.442, -0.77], [3.079, 4.354, -0.77], [1.539, 1.088, -0.77], [-3.079, 4.354, -0.77], [1.539, 5.442, -0.77], [0.0, 4.354, -0.77], [-1.539, 1.088, -0.77], [1.539, 2.177, 0.77], [0.0, 7.619, 0.77], [-1.539, 2.177, 0.77], [3.079, 3.265, 0.77], [-1.539, 6.531, 0.77], [-3.079, 3.265, 0.77], [1.539, 6.531, 0.77], [0.0, 3.265, 0.77], [3.079, 4.354, 2.309], [1.539, 1.088, 2.309], [0.0, 4.354, 2.309], [-1.539, 1.088, 2.309], [-6.157, 4.354, 2.309], [-1.539, 5.442, 2.309], [-3.079, 4.354, 2.309], [1.539, 5.442, 2.309], [-1.539, 2.177, 3.848], [3.079, 3.265, 3.848], [1.539, 6.531, 3.848], [0.0, 3.265, 3.848], [1.539, 2.177, 3.848], [0.0, 7.619, 3.848], [-1.539, 6.531, 3.848], [-3.079, 3.265, 3.848], [0.001, 4.356, 5.396], [-1.539, 1.09, 5.372], [-3.08, 4.356, 5.396], [1.54, 5.444, 5.391], [3.078, 4.356, 5.395], [-4.618, 5.444, 5.391], [0.001, 0.002, 5.396], [-1.54, 5.444, 5.372], [-1.539, 2.175, 6.923], [-1.539, 6.529, 6.923], [3.077, 3.25, 6.937], [-3.08, 3.25, 6.938], [0.003, 3.25, 6.938], [0.003, 7.604, 6.938], [1.54, 6.528, 6.95], [1.54, 2.174, 6.95], [-1.539, 1.072, 8.368], [-1.539, 5.425, 8.368], [1.54, 5.415, 8.433], [-4.617, 5.416, 8.433], [3.089, 4.38, 8.459], [-3.069, 4.38, 8.459], [-0.008, 0.027, 8.46], [-0.008, 4.381, 8.46], [-1.533, 1.675, 10.415], [-1.532, 6.029, 10.415], [1.546, 1.748, 10.4], [1.546, 6.101, 10.4], [3.053, 3.789, 10.887], [-3.104, 3.789, 10.887], [0.033, 3.786, 10.89], [0.033, 8.14, 10.89], [3.115, 5.973, 12.823], [-3.042, 5.973, 12.823], [-0.024, 5.972, 12.832], [-0.024, 1.618, 12.831], [1.546, 3.807, 13.153], [-4.611, 3.807, 13.153], [-1.534, 3.811, 13.08], [4.623, 3.811, 13.08], [0.038, 3.862, 15.458], [0.038, 8.216, 15.457], [-1.54, 1.679, 15.162], [-1.54, 6.033, 15.162], [-3.115, 3.861, 15.461], [3.042, 3.862, 15.461], [1.54, 1.673, 15.264], [1.54, 6.027, 15.264], [-3.038, 6.042, 17.488], [3.119, 6.042, 17.488], [-4.618, 3.859, 17.78], [1.539, 3.859, 17.78], [-0.039, 1.688, 17.49], [-0.039, 6.042, 17.49], [-1.538, 3.854, 17.685], [4.62, 3.854, 17.684]]}, "structure_relaxed_in_r2scan": {"lattice_angstrom": [[6.157, 4.354, 0.0], [-6.157, 4.354, 0.0], [4.619, 0.041, 32.95]], "species": ["Ga", "Ga", "Sc", "Sc", "Pd", "Pd", "Pd", "Pd", "Pd", "Pd", "Pd", "Pd", "Ga", "Ga", "Sc", "Sc", "Si", "Si", "Si", "Si", "C", "C", "C", "C", "Si", "Si", "C", "C", "C", "C", "Si", "Si", "Si", "C", "Si", "C", "Si", "C", "Si", "C", "Si", "C", "Si", "C", "Si", "C", "Si", "C", "Si", "C", "Si", "C", "Si", "C", "Si", "C", "Si", "C", "Si", "C", "Si", "C", "Si", "C", "Si", "C", "Si", "C", "Si", "C", "Si", "C", "Si", "C", "Si", "C", "Si", "C", "Si", "C", "Si", "C", "Si", "C", "Si", "C", "Si", "C", "Si", "C", "Si", "C", "Si", "C", "Si", "C", "Si", "Si", "C", "C", "C", "C", "Si", "Si", "C", "C", "C", "C", "Si", "Si", "Si", "Si", "Sc", "Sc", "Ga", "Ga", "Pd", "Pd", "Pd", "Pd", "Pd", "Pd", "Pd", "Pd", "Sc", "Sc", "Ga", "Ga", "Pd", "Pd", "Sc", "Sc", "Pd", "Pd", "Ga", "Ga", "Pd", "Pd", "Sc", "Sc", "Pd", "Pd", "Ga", "Ga"], "cartesian_positions_angstrom": [[-3.078, 5.961, -13.065], [3.079, 5.961, -13.065], [0.002, 1.613, -13.145], [0.002, 5.966, -13.145], [-1.567, 3.785, -12.851], [4.59, 3.785, -12.851], [-4.588, 3.785, -12.846], [1.569, 3.785, -12.846], [-1.516, 1.629, -10.89], [-1.516, 5.982, -10.89], [1.518, 1.628, -10.889], [1.518, 5.982, -10.889], [0.001, 8.289, -10.366], [0.001, 3.936, -10.366], [-3.077, 3.864, -10.367], [3.08, 3.864, -10.367], [-1.552, 6.562, -8.451], [-1.552, 2.208, -8.451], [1.552, 6.562, -8.451], [1.552, 2.208, -8.451], [-0.0, 7.584, -8.428], [0.0, 3.23, -8.428], [-3.079, 3.254, -8.357], [3.079, 3.254, -8.357], [-0.0, 0.003, -6.935], [-0.0, 4.356, -6.935], [-1.536, 5.425, -6.94], [1.536, 5.425, -6.94], [-1.536, 1.072, -6.94], [-4.621, 5.425, -6.94], [-3.079, 4.357, -6.908], [3.078, 4.357, -6.908], [1.538, 6.536, -5.391], [-0.0, 3.265, -5.392], [-1.539, 6.536, -5.391], [-3.079, 3.266, -5.371], [-1.539, 2.182, -5.391], [3.078, 3.266, -5.371], [1.538, 2.182, -5.391], [-0.0, 7.619, -5.392], [-3.079, 4.354, -3.848], [1.539, 5.442, -3.848], [0.0, 0.0, -3.848], [-1.539, 5.442, -3.848], [0.0, 4.354, -3.848], [-1.539, 1.088, -3.848], [3.079, 4.354, -3.848], [1.539, 1.088, -3.848], [-1.539, 6.531, -2.309], [-3.079, 3.265, -2.309], [1.539, 2.177, -2.309], [0.0, 7.619, -2.309], [1.539, 6.531, -2.309], [0.0, 3.265, -2.309], [-1.539, 2.177, -2.309], [3.079, 3.265, -2.309], [-6.157, 4.354, -0.77], [-1.539, 5.442, -0.77], [3.079, 4.354, -0.77], [1.539, 1.088, -0.77], [-3.079, 4.354, -0.77], [1.539, 5.442, -0.77], [0.0, 4.354, -0.77], [-1.539, 1.088, -0.77], [1.539, 2.177, 0.77], [0.0, 7.619, 0.77], [-1.539, 2.177, 0.77], [3.079, 3.265, 0.77], [-1.539, 6.531, 0.77], [-3.079, 3.265, 0.77], [1.539, 6.531, 0.77], [0.0, 3.265, 0.77], [3.079, 4.354, 2.309], [1.539, 1.088, 2.309], [0.0, 4.354, 2.309], [-1.539, 1.088, 2.309], [-6.157, 4.354, 2.309], [-1.539, 5.442, 2.309], [-3.079, 4.354, 2.309], [1.539, 5.442, 2.309], [-1.539, 2.177, 3.848], [3.079, 3.265, 3.848], [1.539, 6.531, 3.848], [0.0, 3.265, 3.848], [1.539, 2.177, 3.848], [0.0, 7.619, 3.848], [-1.539, 6.531, 3.848], [-3.079, 3.265, 3.848], [0.0, 4.359, 5.391], [-1.539, 1.09, 5.372], [-3.079, 4.359, 5.391], [1.539, 5.442, 5.392], [3.078, 4.359, 5.391], [-4.618, 5.442, 5.392], [0.001, 0.005, 5.391], [-1.539, 5.444, 5.372], [-1.539, 2.18, 6.909], [-1.539, 6.534, 6.909], [3.076, 3.249, 6.94], [-3.081, 3.25, 6.94], [0.003, 3.249, 6.94], [0.003, 7.603, 6.94], [1.54, 6.534, 6.935], [1.54, 2.18, 6.935], [-1.538, 1.076, 8.358], [-1.539, 5.43, 8.358], [1.54, 5.407, 8.428], [-4.617, 5.407, 8.428], [3.092, 4.385, 8.452], [-3.065, 4.385, 8.452], [-0.012, 0.031, 8.452], [-0.012, 4.384, 8.452], [-1.535, 1.692, 10.367], [-1.535, 6.046, 10.367], [1.543, 1.764, 10.364], [1.543, 6.118, 10.364], [3.058, 3.81, 10.89], [-3.099, 3.81, 10.89], [0.026, 3.81, 10.892], [0.026, 8.163, 10.892], [3.109, 5.97, 12.843], [-3.048, 5.97, 12.843], [-0.025, 5.969, 12.851], [-0.025, 1.616, 12.851], [1.545, 3.8, 13.149], [-4.612, 3.8, 13.149], [-1.538, 3.796, 13.064], [4.62, 3.796, 13.064], [0.06, 3.849, 15.415], [0.06, 8.203, 15.415], [-1.543, 1.667, 15.183], [-1.543, 6.021, 15.183], [-3.142, 3.849, 15.427], [3.015, 3.849, 15.427], [1.539, 1.661, 15.288], [1.539, 6.015, 15.288], [-3.019, 6.032, 17.536], [3.138, 6.032, 17.536], [-4.622, 3.853, 17.766], [1.535, 3.853, 17.766], [-0.065, 1.679, 17.528], [-0.065, 6.033, 17.528], [-1.54, 3.848, 17.666], [4.617, 3.848, 17.666]]}}, {"contact_face": "(311)", "contact_strains_percent": [3.6, -2.8], "area_angstrom2": 67.0, "formula": "C64Ga12Pd27Sc14Si66", "electron_barrier_eV": 0.76, "hole_barrier_eV": 1.46, "interface_energy_J_per_m2": 1.92, "rough_electron_barriers_at_the_semiconductors_upper_and_lower_faces_from_the_field_in_its_middle_eV": [0.59, 0.93], "k_mesh": [4, 4, 1], "largest_force_eV_per_angstrom": 0.067, "relaxation_settled": true, "thickest_mixed_layer_angstrom": 0.0, "contact_atoms": 53, "contact_atoms_over_3.6_angstrom_from_the_semiconductors": 33, "structure_from_the_learned_potential": {"lattice_angstrom": [[-6.157, 4.354, 0.0], [-3.079, -8.707, 0.0], [2.695, 2.436, 33.565]], "species": ["Pd", "Pd", "Sc", "Sc", "Pd", "Ga", "Ga", "Pd", "Pd", "Pd", "Sc", "Sc", "Pd", "Pd", "Si", "C", "Si", "Si", "Si", "Si", "C", "C", "Si", "C", "C", "C", "Si", "C", "Si", "C", "Si", "C", "Si", "C", "Si", "Si", "C", "Si", "C", "Si", "C", "Si", "C", "Si", "C", "Si", "C", "Si", "C", "Si", "C", "Si", "C", "Si", "C", "Si", "C", "Si", "C", "Si", "C", "Si", "C", "Si", "C", "Si", "C", "Si", "C", "Si", "C", "Si", "C", "Si", "C", "Si", "C", "Si", "C", "Si", "C", "Si", "C", "Si", "C", "Si", "C", "Si", "C", "Si", "C", "Si", "C", "Si", "C", "Si", "C", "Si", "C", "Si", "C", "Si", "C", "Si", "C", "Si", "C", "Si", "C", "Si", "C", "Si", "C", "Si", "C", "Si", "C", "Si", "Si", "C", "Si", "C", "C", "C", "Si", "C", "Si", "Si", "C", "C", "C", "Si", "Si", "Si", "C", "C", "Si", "C", "Si", "Si", "Si", "C", "C", "Si", "Pd", "Sc", "Pd", "Sc", "Pd", "Ga", "Ga", "Pd", "Sc", "Pd", "Sc", "Pd", "Pd", "Ga", "Ga", "Pd", "Pd", "Sc", "Sc", "Pd", "Pd", "Ga", "Ga", "Pd", "Pd", "Sc", "Sc", "Pd", "Pd", "Ga", "Ga", "Pd", "Pd", "Sc", "Sc", "Pd", "Pd", "Ga", "Ga"], "cartesian_positions_angstrom": [[-1.174, -0.719, -13.152], [-2.534, -4.964, -12.486], [-5.269, -4.068, -12.519], [-3.604, 0.227, -12.559], [-6.145, 1.089, -12.195], [-4.221, -6.761, -11.528], [-2.501, -2.429, -11.714], [-4.961, -1.667, -11.282], [-3.898, 2.623, -11.282], [-7.669, -2.891, -10.998], [-6.328, 3.692, -10.521], [-7.254, -0.202, -10.113], [-3.816, -3.859, -10.037], [-2.643, 0.487, -9.952], [-6.142, -4.318, -9.896], [-3.077, -5.458, -8.543], [-4.602, -2.099, -8.476], [-7.693, -2.245, -8.479], [-4.589, 2.225, -8.481], [-4.634, -6.519, -8.467], [-6.181, -1.132, -8.448], [-3.068, -1.044, -8.451], [-1.577, -2.109, -8.428], [-6.148, 3.226, -8.436], [-6.149, -5.402, -8.364], [-4.62, 1.078, -6.963], [-3.087, -4.374, -6.972], [-1.545, -3.297, -6.957], [-6.156, -0.021, -6.962], [-4.599, -3.253, -6.93], [-3.076, 0.01, -6.933], [-4.608, -7.619, -6.928], [-0.009, -0.025, -6.94], [-7.713, -3.292, -6.919], [-6.139, -4.323, -6.866], [-4.608, -2.168, -5.388], [-6.156, -5.447, -5.371], [-4.624, 2.173, -5.4], [-6.155, -1.084, -5.391], [-1.544, -2.185, -5.398], [-3.08, -5.436, -5.399], [-4.61, -6.528, -5.387], [-3.073, -1.083, -5.384], [-7.701, -2.168, -5.389], [-6.163, 3.259, -5.386], [-3.079, 0.0, -3.848], [-4.618, -3.265, -3.848], [-6.157, -4.354, -3.848], [-4.618, 1.088, -3.848], [0.0, 0.0, -3.848], [-1.539, -3.265, -3.848], [-3.079, -4.354, -3.848], [-1.539, 1.088, -3.848], [-6.157, 0.0, -3.848], [-7.696, -3.265, -3.848], [-4.618, -6.531, -2.309], [-3.079, -1.088, -2.309], [-4.618, -2.177, -2.309], [-6.157, -5.442, -2.309], [-7.696, -2.177, -2.309], [-6.157, 3.265, -2.309], [-1.539, -2.177, -2.309], [-3.079, -5.442, -2.309], [-4.618, 2.177, -2.309], [-6.157, -1.088, -2.309], [-3.079, -4.354, -0.77], [-1.539, 1.088, -0.77], [-3.079, 0.0, -0.77], [-4.618, -3.265, -0.77], [-6.157, 0.0, -0.77], [-7.696, -3.265, -0.77], [0.0, 0.0, -0.77], [-1.539, -3.265, -0.77], [-6.157, -4.354, -0.77], [-4.618, 1.088, -0.77], [-1.539, -2.177, 0.77], [-3.079, -5.442, 0.77], [-4.618, -6.531, 0.77], [-3.079, -1.088, 0.77], [-4.618, 2.177, 0.77], [-6.157, -1.088, 0.77], [-7.696, -2.177, 0.77], [-6.157, 3.265, 0.77], [-4.618, -2.177, 0.77], [-6.157, -5.442, 0.77], [0.0, 0.0, 2.309], [-1.539, -3.265, 2.309], [-3.079, -4.354, 2.309], [-1.539, 1.088, 2.309], [-6.157, -4.354, 2.309], [-4.618, 1.088, 2.309], [-6.157, 0.0, 2.309], [-7.696, -3.265, 2.309], [-3.079, 0.0, 2.309], [-4.618, -3.265, 2.309], [-7.696, -2.177, 3.848], [-6.157, 3.265, 3.848], [-1.539, -2.177, 3.848], [-3.079, -5.442, 3.848], [-4.618, -2.177, 3.848], [-6.157, -5.442, 3.848], [-4.618, 2.177, 3.848], [-6.157, -1.088, 3.848], [-4.618, -6.531, 3.848], [-3.079, -1.088, 3.848], [-6.156, 0.001, 5.4], [-7.698, -3.269, 5.373], [-0.006, -0.006, 5.376], [-1.543, -3.265, 5.419], [-3.073, -0.007, 5.402], [-4.619, -3.261, 5.392], [-6.158, -4.35, 5.376], [-4.616, 1.082, 5.389], [-3.079, -4.35, 5.398], [-1.535, 1.087, 5.384], [-7.692, -2.161, 6.889], [-6.175, 3.25, 6.902], [-4.608, -6.528, 6.915], [-4.635, 2.172, 6.922], [-6.156, -5.466, 6.904], [-4.604, -2.173, 6.934], [-6.153, -1.08, 6.953], [-3.071, -5.437, 6.94], [-3.074, -1.082, 6.965], [-1.55, -2.193, 6.991], [-7.702, -3.318, 8.35], [-6.136, -4.342, 8.381], [-3.103, -8.714, 8.415], [-4.628, -7.598, 8.448], [-4.639, 1.093, 8.474], [-4.569, -3.299, 8.458], [-3.097, 0.026, 8.517], [-6.162, -0.027, 8.547], [-3.051, -4.416, 8.542], [-1.551, -3.281, 8.623], [-6.195, 3.293, 9.91], [-7.594, -2.376, 9.93], [-6.148, -1.2, 10.029], [-4.719, 2.2, 9.985], [-4.554, -6.532, 10.021], [-4.597, -2.194, 9.988], [-3.145, -0.988, 10.088], [-2.975, -5.562, 10.081], [-1.596, -2.022, 10.156], [-6.22, -4.938, 10.656], [-7.564, -0.274, 11.469], [-3.069, 1.022, 11.435], [-0.153, 0.08, 11.726], [-4.026, -3.756, 11.882], [-6.703, -3.103, 12.521], [-5.226, 1.559, 12.689], [-1.528, -2.297, 12.78], [-4.012, -1.202, 12.588], [-2.788, -6.428, 13.349], [-5.494, -5.788, 13.319], [-6.347, -0.572, 14.0], [-8.028, -4.924, 14.104], [-2.71, -4.1, 14.364], [-1.308, 0.28, 14.406], [-3.893, 1.046, 14.8], [-5.196, -3.288, 14.606], [-7.656, -2.505, 15.499], [-6.517, 1.868, 15.43], [-2.96, -1.61, 15.155], [-4.177, -6.052, 15.821], [-6.629, -5.317, 16.262], [-5.118, -0.958, 16.311], [-7.444, -0.185, 17.086], [-6.029, 4.249, 16.789], [-2.466, 0.58, 17.111], [-3.874, -3.643, 17.076], [-6.409, -2.84, 17.849], [-4.99, 1.296, 17.75], [-1.211, -2.147, 18.363], [-2.823, -6.457, 18.163], [-5.278, -5.647, 18.506], [-3.73, -1.35, 18.583], [-6.147, -0.501, 19.545], [-7.862, -5.0, 19.086], [-1.179, 0.296, 19.455], [-2.669, -4.076, 19.58], [-5.145, -3.33, 19.968], [-3.624, 1.13, 20.103]]}, "structure_relaxed_in_r2scan": {"lattice_angstrom": [[-6.157, 4.354, 0.0], [-3.079, -8.707, 0.0], [2.656, 2.219, 33.422]], "species": ["Pd", "Pd", "Sc", "Sc", "Pd", "Ga", "Ga", "Pd", "Pd", "Pd", "Sc", "Sc", "Pd", "Pd", "Si", "C", "Si", "Si", "Si", "Si", "C", "C", "Si", "C", "C", "C", "Si", "C", "Si", "C", "Si", "C", "Si", "C", "Si", "Si", "C", "Si", "C", "Si", "C", "Si", "C", "Si", "C", "Si", "C", "Si", "C", "Si", "C", "Si", "C", "Si", "C", "Si", "C", "Si", "C", "Si", "C", "Si", "C", "Si", "C", "Si", "C", "Si", "C", "Si", "C", "Si", "C", "Si", "C", "Si", "C", "Si", "C", "Si", "C", "Si", "C", "Si", "C", "Si", "C", "Si", "C", "Si", "C", "Si", "C", "Si", "C", "Si", "C", "Si", "C", "Si", "C", "Si", "C", "Si", "C", "Si", "C", "Si", "C", "Si", "C", "Si", "C", "Si", "C", "Si", "C", "Si", "Si", "C", "Si", "C", "C", "C", "Si", "C", "Si", "Si", "C", "C", "C", "Si", "Si", "Si", "C", "C", "Si", "C", "Si", "Si", "Si", "C", "C", "Si", "Pd", "Sc", "Pd", "Sc", "Pd", "Ga", "Ga", "Pd", "Sc", "Pd", "Sc", "Pd", "Pd", "Ga", "Ga", "Pd", "Pd", "Sc", "Sc", "Pd", "Pd", "Ga", "Ga", "Pd", "Pd", "Sc", "Sc", "Pd", "Pd", "Ga", "Ga", "Pd", "Pd", "Sc", "Sc", "Pd", "Pd", "Ga", "Ga"], "cartesian_positions_angstrom": [[-1.17, -0.575, -12.971], [-2.528, -4.859, -12.42], [-5.27, -4.032, -12.504], [-3.668, 0.271, -12.575], [-6.155, 1.134, -12.061], [-4.241, -6.728, -11.552], [-2.479, -2.281, -11.506], [-4.977, -1.597, -11.205], [-3.835, 2.555, -11.186], [-7.729, -2.845, -10.978], [-6.249, 3.722, -10.472], [-7.347, -0.179, -10.03], [-3.881, -3.851, -10.057], [-2.547, 0.347, -10.035], [-6.206, -4.269, -9.873], [-3.082, -5.475, -8.536], [-4.594, -2.11, -8.479], [-7.696, -2.27, -8.468], [-4.597, 2.248, -8.466], [-4.648, -6.535, -8.494], [-6.176, -1.15, -8.454], [-3.073, -1.043, -8.425], [-1.59, -2.105, -8.443], [-6.158, 3.225, -8.408], [-6.156, -5.389, -8.367], [-4.617, 1.081, -6.968], [-3.09, -4.387, -6.971], [-1.548, -3.305, -6.961], [-6.154, -0.023, -6.969], [-4.601, -3.257, -6.928], [-3.073, 0.02, -6.93], [-4.614, -7.611, -6.925], [-0.015, -0.016, -6.926], [-7.712, -3.294, -6.901], [-6.142, -4.322, -6.858], [-4.608, -2.168, -5.389], [-6.156, -5.449, -5.366], [-4.626, 2.178, -5.401], [-6.153, -1.084, -5.391], [-1.545, -2.185, -5.401], [-3.079, -5.438, -5.39], [-4.61, -6.528, -5.385], [-3.075, -1.082, -5.384], [-7.7, -2.165, -5.386], [-6.166, 3.259, -5.381], [-3.079, 0.0, -3.848], [-4.618, -3.265, -3.848], [-6.157, -4.354, -3.848], [-4.618, 1.088, -3.848], [0.0, 0.0, -3.848], [-1.539, -3.265, -3.848], [-3.079, -4.354, -3.848], [-1.539, 1.088, -3.848], [-6.157, 0.0, -3.848], [-7.696, -3.265, -3.848], [-4.618, -6.531, -2.309], [-3.079, -1.088, -2.309], [-4.618, -2.177, -2.309], [-6.157, -5.442, -2.309], [-7.696, -2.177, -2.309], [-6.157, 3.265, -2.309], [-1.539, -2.177, -2.309], [-3.079, -5.442, -2.309], [-4.618, 2.177, -2.309], [-6.157, -1.088, -2.309], [-3.079, -4.354, -0.77], [-1.539, 1.088, -0.77], [-3.079, 0.0, -0.77], [-4.618, -3.265, -0.77], [-6.157, 0.0, -0.77], [-7.696, -3.265, -0.77], [0.0, 0.0, -0.77], [-1.539, -3.265, -0.77], [-6.157, -4.354, -0.77], [-4.618, 1.088, -0.77], [-1.539, -2.177, 0.77], [-3.079, -5.442, 0.77], [-4.618, -6.531, 0.77], [-3.079, -1.088, 0.77], [-4.618, 2.177, 0.77], [-6.157, -1.088, 0.77], [-7.696, -2.177, 0.77], [-6.157, 3.265, 0.77], [-4.618, -2.177, 0.77], [-6.157, -5.442, 0.77], [0.0, 0.0, 2.309], [-1.539, -3.265, 2.309], [-3.079, -4.354, 2.309], [-1.539, 1.088, 2.309], [-6.157, -4.354, 2.309], [-4.618, 1.088, 2.309], [-6.157, 0.0, 2.309], [-7.696, -3.265, 2.309], [-3.079, 0.0, 2.309], [-4.618, -3.265, 2.309], [-7.696, -2.177, 3.848], [-6.157, 3.265, 3.848], [-1.539, -2.177, 3.848], [-3.079, -5.442, 3.848], [-4.618, -2.177, 3.848], [-6.157, -5.442, 3.848], [-4.618, 2.177, 3.848], [-6.157, -1.088, 3.848], [-4.618, -6.531, 3.848], [-3.079, -1.088, 3.848], [-6.16, -0.001, 5.396], [-7.7, -3.27, 5.375], [-0.01, -0.004, 5.374], [-1.546, -3.267, 5.417], [-3.078, -0.005, 5.398], [-4.623, -3.266, 5.384], [-6.164, -4.355, 5.383], [-4.622, 1.084, 5.399], [-3.083, -4.354, 5.391], [-1.543, 1.088, 5.391], [-7.7, -2.167, 6.893], [-6.18, 3.264, 6.899], [-4.629, -6.528, 6.929], [-4.645, 2.174, 6.938], [-6.175, -5.462, 6.92], [-4.611, -2.178, 6.918], [-6.158, -1.088, 6.94], [-3.079, -5.448, 6.925], [-3.082, -1.078, 6.956], [-1.549, -2.181, 6.98], [-7.719, -3.299, 8.381], [-6.164, -4.364, 8.426], [-3.117, -8.692, 8.409], [-4.652, -7.583, 8.491], [-4.647, 1.093, 8.507], [-4.6, -3.333, 8.414], [-3.114, 0.02, 8.518], [-6.161, -0.038, 8.528], [-3.055, -4.4, 8.499], [-1.542, -3.287, 8.589], [-6.225, 3.313, 9.872], [-7.644, -2.342, 9.965], [-6.144, -1.22, 10.008], [-4.793, 2.171, 10.042], [-4.539, -6.514, 10.071], [-4.622, -2.258, 9.921], [-3.188, -1.06, 10.005], [-3.004, -5.462, 10.063], [-1.623, -2.005, 10.122], [-6.243, -5.02, 10.715], [-7.464, -0.152, 11.412], [-2.36, 1.331, 12.135], [-0.031, 0.024, 11.706], [-3.964, -3.786, 11.755], [-6.716, -3.045, 12.461], [-5.134, 1.593, 12.523], [-1.522, -2.183, 12.82], [-3.826, -0.94, 12.142], [-2.805, -6.393, 13.303], [-5.382, -5.312, 13.715], [-6.36, -0.494, 13.844], [-8.102, -4.989, 14.05], [-2.643, -4.09, 14.34], [-1.299, 0.335, 14.346], [-3.823, 0.96, 14.613], [-4.8, -2.692, 14.192], [-7.453, -2.634, 15.371], [-6.373, 1.774, 15.336], [-2.688, -1.574, 15.482], [-4.008, -6.152, 15.893], [-6.739, -5.46, 16.309], [-5.128, -0.923, 16.203], [-7.57, -0.275, 16.836], [-6.109, 4.154, 16.712], [-2.496, 0.652, 17.128], [-4.059, -3.632, 16.877], [-6.501, -2.921, 17.871], [-5.09, 1.278, 17.703], [-1.385, -2.239, 18.102], [-2.829, -6.576, 18.16], [-5.269, -5.572, 18.427], [-3.818, -1.342, 18.467], [-6.289, -0.558, 19.394], [-7.934, -5.07, 19.078], [-1.275, 0.074, 19.427], [-2.818, -4.152, 19.372], [-5.206, -3.357, 19.999], [-3.697, 1.002, 20.035]]}}], "notes_on_the_results": {"notes": ["the search could add or remove atoms at the chemical potentials given, as if from a reservoir, and the interface energy includes what that gained; had the two crystals been their only source, with pure elements left over, the same cells would give 2.04 J/m², or less if those elements reacted in turn"]}, "run_times": ["structure search with the learned potential PET-MAD, 2 runs (144 to 183 atoms): 791 to 1,065 s each on 16 vCPUs (AMD EPYC).", "r²SCAN relaxation in our DFT code, 2 runs (144 to 183 atoms): 193 to 475 s each on 16 vCPUs (Intel Xeon).", "r²SCAN single point in our DFT code (144 atoms): 416 s on 16 vCPUs (Intel Xeon).", "r²SCAN single point in our DFT code (183 atoms): 323 s on 16 vCPUs (Intel Xeon)."]}